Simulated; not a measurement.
{"formula": "VMn4Ru", "space_group": "C2", "property": "electric field gradients and quadrupole couplings", "method": {"name": "r²SCAN", "program": "dft", "known_error": "In our tests on 74 crystals, none a known magnet or with a U, 83 quadrupole couplings lay typically 10% from the measured ones, but small ones can be far off, and in four salts with nearly degenerate d orbitals Fe's Mössbauer splittings were mostly 1.6 to 3 times too large."}, "notes": ["The gradients are for atoms at rest. Vzz is the tensor's principal value of largest size. A coupling is the size of eQVzz/h, for the isotope's tabulated quadrupole moment Q (Stone, IAEA, INDC(NDS)-0833, 2021). A site's number counts its element's sites in the structure's order.", "The gradients are those of the magnetic state, whose order, uneven filling of the orbitals or slight distortion can give a site a gradient or an asymmetry that the structure's symmetry forbids. Where it makes a site's atoms differ, the largest is given. An NQR line leaves out the hyperfine field of that order, which would split it.", "The remaining notes are on the crystal's structure and ground state.", "r²SCAN can give a metal moments that are too large, or that the real one lacks, and can choose the wrong order.", "r²SCAN's large moments on Mn made several metals' volumes over 5% too large in our tests."], "caution": "Some of these results are doubtful; see the notes after them.", "structure": {"cell": {"a": 6.88, "b": 6.855, "c": 4.811, "beta": 133.84}, "sites": [["V", "2a", 0, 0, 0], ["Mn", "4c", 0.0481, 0.6212, 0.7889], ["Mn", "4c", 0.2449, 0.8866, 0.7087], ["Ru", "2b", 0, 0.2551, 0.5]], "relaxed_in": "r²SCAN", "starting_structure": "a calculated one from the Alexandria database"}, "values": {"sites": {"V": {"Vzz_1e21_V_per_m2": 0.85, "asymmetry": 0.83, "Vzz_axis": "at 46° to its shortest bond (to Mn)", "isotope": "51V", "quadrupole_coupling_size_MHz": 1.07, "highest_NQR_line_MHz": 0.213}, "Mn1": {"Vzz_1e21_V_per_m2": 2.08, "asymmetry": 0.52, "isotope": "55Mn", "quadrupole_coupling_size_MHz": 16.6, "highest_NQR_line_MHz": 4.76}, "Mn2": {"Vzz_1e21_V_per_m2": 1.62, "asymmetry": 0.88, "isotope": "55Mn", "quadrupole_coupling_size_MHz": 12.9, "highest_NQR_line_MHz": 3.48}, "Ru": {"Vzz_1e21_V_per_m2": 3.32, "asymmetry": 0.11, "isotope": "101Ru", "quadrupole_coupling_size_MHz": 37.0, "highest_NQR_line_MHz": 11.1}}}, "ground_state": {"method": "r²SCAN", "program": "dft", "energy_above_hull_meV_per_atom": 253, "magnetic_order": "antiferromagnetic"}, "notes_on_the_results": {"notes": ["By Löwdin's projections, V's d orbitals hold 3.91 electrons, and dxy + dx²−y² − (dxz + dyz)/2 − dz² is +0.01, with z along the axis of Vzz. These counts move charge from anions to cations, so they compare only between sites with like neighbours, and to about 0.03 electron. A positive imbalance makes Vzz more positive, but uneven p orbitals, which aren't counted, often outweigh it.", "At Mn1, Mn2 and Ru, a coarser mesh of k-points may change the gradient by up to a quarter, or by 0.04 × 10²¹ V/m² where it is small.", "Where the asymmetry is near 1, Vzz's sign and axis say little.", "The remaining notes are on the crystal's structure and ground state.", "The crystal's relaxation began in space group F-43m with 6 atoms in the primitive cell, and didn't keep that symmetry."]}, "run_times": {"this_property": ["r²SCAN single point with electric field gradients, 2 runs (12 atoms, spin-polarised): 44 s (500 k-points) and 1.9 min (1,176 k-points) on 16 vCPUs (AMD EPYC).", "r²SCAN single point (12 atoms, 500 k-points, spin-polarised): 53 s on 16 vCPUs (AMD EPYC).", "Together these used 56 vCPU-minutes."]}}